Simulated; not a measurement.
{"formula": "GeO2", "space_group": "P4_2/mnm", "property": "Raman spectrum", "method": {"name": "harmonic modes at Γ, from force constants, Born charges and Raman tensors by perturbation theory in r²SCAN, with Placzek's formula for a powder's areas at 532 nm and 300 K, off resonance", "program": "The DFT code, with our own scripts for the modes, their symmetries and their areas", "known_error": "In our tests on 40 insulators, half of 110 measured Raman lines were met within 1.4%, and nine in ten within 7%; the line of largest area was the one that is measured strongest in 8 of 10 crystals (whose spectra we took from memory), and no efficiency was set against a measured one."}, "notes": ["Strongest means of largest area. Widths aren't calculated, and a narrow line may stand taller.", "The remaining notes are on the crystal's structure and ground state.", "The gap in r²SCAN is typically 20 to 30% too narrow, by our tests."], "caution": "Some of these results are doubtful; see the notes after them.", "structure": {"cell": {"a": 4.411, "c": 2.87}, "sites": [["Ge", "2a", 0, 0, 0], ["O", "4f", 0.306, 0.306, 0]], "relaxed_in": "r²SCAN", "starting_structure": "a measured one from the Crystallography Open Database"}, "values": {"lines_allowed_by_symmetry": 4, "strongest_line_cm-1": 691, "strongest_line_percent_of_area": 85, "strongest_line_efficiency_1e-9_per_cm_per_sr": 55, "total_efficiency_1e-9_per_cm_per_sr": 64, "lines": [{"frequency_cm-1": 167, "symmetry": "B1g", "area_percent_of_strongest": 6, "kinetic_energy_and_motion": "O 100%"}, {"frequency_cm-1": 523, "symmetry": "Eg", "area_percent_of_strongest": 2, "kinetic_energy_and_motion": "O 100%"}, {"frequency_cm-1": 691, "symmetry": "A1g", "area_percent_of_strongest": 100, "kinetic_energy_and_motion": "O 100%; stretches Ge–O"}, {"frequency_cm-1": 855, "symmetry": "B2g", "area_percent_of_strongest": 10, "kinetic_energy_and_motion": "O 100%; stretches Ge–O"}], "optical_modes_by_where_symmetry_allows_them": {"Raman": "A1g + B1g + B2g + Eg", "infrared": "A2u + 3Eu", "neither Raman nor infrared": "A2g + 2B1u"}, "mean_electronic_permittivity": 4.01}, "measured": ["The measured highest Raman-active phonon that isn't an LO mode is 873 cm⁻¹, by Raman spectroscopy (Micoulaut et al., arXiv:cond-mat/0609730, 2006).", "A measured frequency includes anharmonicity, which a harmonic one leaves out, and a mode that the measurement doesn't see can lie higher.", "Measured: electronic permittivity 4.1 (in the basal plane)."], "ground_state": {"method": "r²SCAN", "program": "dft", "energy_above_hull_meV_per_atom": 0, "magnetic_order": "none"}, "notes_on_the_results": {"notes": ["This crystal's measured lines, matched by symmetry and order, are as quoted by Bushick et al. (arXiv:1911.09750).", "With a least direct gap of only 2.51 eV in r²SCAN, the Raman strengths are rough, and in our test a gap of 1.2 eV gave ZnO the wrong strongest line. They grow fast as a gap narrows, so any error in the gap shows in them, and a laser of 2.33 eV that is near the real gap, or above it, gives other strengths, by resonance.", "A separate calculation of its harmonic spectrum, by frozen waves, found no imaginary mode at its own wavevectors."]}, "run_times": {"this_property": ["r²SCAN DFPT Γ-point phonons, permittivity and Born charges with their ground state (6 atoms, 250 k-points, 360-point k-mesh for the field's response in a reduced basis): 1.7 min on 4 vCPUs (AMD EPYC).", "r²SCAN DFPT Raman tensors and χ⁽²⁾ with their ground state (6 atoms, 200 k-points, 1,400-point k-mesh for the field's response in a reduced basis): 3.1 min on 16 vCPUs (Intel Xeon).", "Together these used 57 vCPU-minutes."]}}